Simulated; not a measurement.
{"formula": "SrGeO3", "space_group": "C2/c", "property": "infrared spectrum", "method": {"name": "r²SCAN, from the harmonic vibrations at Γ and the Born charges", "program": "dft", "known_error": "In our tests of r²SCAN on 200 measured infrared and Raman lines of 41 crystals, half of the frequencies were within 1.6% and nine in ten within 7%, soft ones worst, but no intensity was compared with a measurement."}, "notes": ["By symmetry, the optical modes are 14Ag + 16Bg, seen in Raman spectra alone; and 13Au + 14Bu, seen in infrared spectra alone.", "Only a few kinds of bond are examined in naming a mode's motion, so it may also stretch others.", "The lines are at their harmonic, transverse frequencies. Stability away from Γ wasn't calculated. Intensities are areas, averaged over directions and for a mole of the formula as it's written. A relative one has the largest as 100, and is null where symmetry forbids the line. Brackets give the direction of the field that is absorbed. Only the main shares of the kinetic energy are given.", "The remaining notes are on the crystal's structure and ground state.", "A crystal with this formula and space group has been made, but this one began from another, predicted structure, and needn't have the same arrangement of atoms.", "The gap in r²SCAN is typically 20 to 30% too narrow, by our tests."], "caution": "Some of these results are doubtful; see the notes after them.", "structure": {"cell": {"a": 10.736, "b": 10.325, "c": 5.53, "beta": 100.53}, "sites": [["Sr", "4e", 0, 0.1006, 0.25], ["Sr", "4e", 0, 0.6793, 0.25], ["Ge", "8f", 0.2153, 0.4084, 0.2611], ["O", "8f", 0.122, 0.1009, 0.6764], ["O", "8f", 0.1314, 0.2732, 0.1574], ["O", "8f", 0.1552, 0.4699, 0.5265]], "relaxed_in": "r²SCAN", "starting_structure": "a calculated one from the Alexandria database"}, "values": {"infrared_active_lines": 27, "strongest_line_cm-1": 781, "its_intensity_km_per_mol": 475, "total_intensity_km_per_mol": 2805, "highest_polar_longitudinal_frequency_cm-1": 888, "lines": [{"frequency_cm-1": 37, "symmetry": "Bg", "relative_intensity": null, "raman_active": true, "kinetic_energy": "Sr 42%, Ge 40%, O 18%"}, {"frequency_cm-1": 69, "symmetry": "Bu (⊥ b)", "relative_intensity": 2, "raman_active": false, "kinetic_energy": "Sr 72%, O 21%"}, {"frequency_cm-1": 78, "symmetry": "Ag", "relative_intensity": null, "raman_active": true, "kinetic_energy": "Ge 48%, O 32%, Sr 20%"}, {"frequency_cm-1": 81, "symmetry": "Bg", "relative_intensity": null, "raman_active": true, "kinetic_energy": "Sr 95%"}, {"frequency_cm-1": 83, "symmetry": "Bg", "relative_intensity": null, "raman_active": true, "kinetic_energy": "O 45%, Sr 33%, Ge 22%"}, {"frequency_cm-1": 105, "symmetry": "Ag", "relative_intensity": null, "raman_active": true, "kinetic_energy": "Sr 56%, Ge 25%, O 19%"}, {"frequency_cm-1": 109, "symmetry": "Bu (⊥ b)", "relative_intensity": 5, "raman_active": false, "kinetic_energy": "Sr 42%, O 31%, Ge 27%"}, {"frequency_cm-1": 115, "symmetry": "Au (∥ b)", "relative_intensity": 12, "raman_active": false, "kinetic_energy": "Sr 75%"}, {"frequency_cm-1": 124, "symmetry": "Bg", "relative_intensity": null, "raman_active": true, "kinetic_energy": "Sr 79%"}, {"frequency_cm-1": 125, "symmetry": "Ag", "relative_intensity": null, "raman_active": true, "kinetic_energy": "Sr 42%, Ge 35%, O 22%"}, {"frequency_cm-1": 128, "symmetry": "Bu (⊥ b)", "relative_intensity": 11, "raman_active": false, "kinetic_energy": "O 54%, Sr 32%"}, {"frequency_cm-1": 133, "symmetry": "Au (∥ b)", "relative_intensity": 3, "raman_active": false, "kinetic_energy": "Sr 38%, O 36%, Ge 26%"}, {"frequency_cm-1": 150, "symmetry": "Ag", "relative_intensity": null, "raman_active": true, "kinetic_energy": "O 37%, Sr 34%, Ge 29%"}, {"frequency_cm-1": 154, "symmetry": "Bg", "relative_intensity": null, "raman_active": true, "kinetic_energy": "Sr 65%, O 18%, Ge 17%"}, {"frequency_cm-1": 155, "symmetry": "Bu (⊥ b)", "relative_intensity": 4, "raman_active": false, "kinetic_energy": "Sr 86%"}, {"frequency_cm-1": 180, "symmetry": "Bu (⊥ b)", "relative_intensity": 17, "raman_active": false, "kinetic_energy": "O 74%, Sr 19%"}, {"frequency_cm-1": 192, "symmetry": "Ag", "relative_intensity": null, "raman_active": true, "kinetic_energy": "O 68%, Ge 22%"}, {"frequency_cm-1": 202, "symmetry": "Bu (⊥ b)", "relative_intensity": 0, "raman_active": false, "kinetic_energy": "O 39%, Ge 36%, Sr 25%"}, {"frequency_cm-1": 210, "symmetry": "Bg", "relative_intensity": null, "raman_active": true, "kinetic_energy": "Ge 38%, O 37%, Sr 25%"}, {"frequency_cm-1": 214, "symmetry": "Au (∥ b)", "relative_intensity": 0, "raman_active": false, "kinetic_energy": "O 52%, Ge 37%"}, {"frequency_cm-1": 221, "symmetry": "Bg", "relative_intensity": null, "raman_active": true, "kinetic_energy": "O 72%, Sr 25%"}, {"frequency_cm-1": 229, "symmetry": "Au (∥ b)", "relative_intensity": 2, "raman_active": false, "kinetic_energy": "O 41%, Ge 30%, Sr 29%"}, {"frequency_cm-1": 238, "symmetry": "Bg", "relative_intensity": null, "raman_active": true, "kinetic_energy": "O 57%, Ge 31%"}, {"frequency_cm-1": 242, "symmetry": "Ag", "relative_intensity": null, "raman_active": true, "kinetic_energy": "O 48%, Sr 32%, Ge 20%"}, {"frequency_cm-1": 251, "symmetry": "Au (∥ b)", "relative_intensity": 0, "raman_active": false, "kinetic_energy": "O 64%, Ge 35%"}, {"frequency_cm-1": 252, "symmetry": "Bu (⊥ b)", "relative_intensity": 24, "raman_active": false, "kinetic_energy": "O 46%, Sr 28%, Ge 25%"}, {"frequency_cm-1": 252, "symmetry": "Ag", "relative_intensity": null, "raman_active": true, "kinetic_energy": "O 77%, Ge 22%"}, {"frequency_cm-1": 260, "symmetry": "Bg", "relative_intensity": null, "raman_active": true, "kinetic_energy": "O 60%, Ge 26%"}, {"frequency_cm-1": 263, "symmetry": "Au (∥ b)", "relative_intensity": 2, "raman_active": false, "kinetic_energy": "O 89%"}, {"frequency_cm-1": 297, "symmetry": "Bu (⊥ b)", "relative_intensity": 60, "raman_active": false, "kinetic_energy": "O 86%"}, {"frequency_cm-1": 300, "symmetry": "Ag", "relative_intensity": null, "raman_active": true, "kinetic_energy": "O 91%"}, {"frequency_cm-1": 328, "symmetry": "Bu (⊥ b)", "relative_intensity": 43, "raman_active": false, "kinetic_energy": "O 82%"}, {"frequency_cm-1": 330, "symmetry": "Bg", "relative_intensity": null, "raman_active": true, "kinetic_energy": "O 88%"}, {"frequency_cm-1": 334, "symmetry": "Au (∥ b)", "relative_intensity": 65, "raman_active": false, "kinetic_energy": "O 76%, Ge 22%"}, {"frequency_cm-1": 355, "symmetry": "Bu (⊥ b)", "relative_intensity": 0, "raman_active": false, "kinetic_energy": "O 71%, Ge 28%"}, {"frequency_cm-1": 364, "symmetry": "Ag", "relative_intensity": null, "raman_active": true, "kinetic_energy": "O 85%"}, {"frequency_cm-1": 373, "symmetry": "Bg", "relative_intensity": null, "raman_active": true, "kinetic_energy": "O 83%"}, {"frequency_cm-1": 374, "symmetry": "Au (∥ b)", "relative_intensity": 4, "raman_active": false, "kinetic_energy": "O 61%, Ge 38%"}, {"frequency_cm-1": 376, "symmetry": "Ag", "relative_intensity": null, "raman_active": true, "kinetic_energy": "O 77%, Ge 21%"}, {"frequency_cm-1": 381, "symmetry": "Au (∥ b)", "relative_intensity": 0, "raman_active": false, "kinetic_energy": "O 97%"}, {"frequency_cm-1": 392, "symmetry": "Bg", "relative_intensity": null, "raman_active": true, "kinetic_energy": "O 71%, Ge 28%"}, {"frequency_cm-1": 458, "symmetry": "Au (∥ b)", "relative_intensity": 7, "raman_active": false, "kinetic_energy": "O 81%, Ge 18%"}, {"frequency_cm-1": 462, "symmetry": "Bu (⊥ b)", "relative_intensity": 31, "raman_active": false, "kinetic_energy": "O 76%, Ge 23%"}, {"frequency_cm-1": 469, "symmetry": "Bg", "relative_intensity": null, "raman_active": true, "kinetic_energy": "O 73%, Ge 26%"}, {"frequency_cm-1": 493, "symmetry": "Ag", "relative_intensity": null, "raman_active": true, "kinetic_energy": "O 80%, Ge 19%"}, {"frequency_cm-1": 662, "symmetry": "Bu (⊥ b)", "relative_intensity": 80, "raman_active": false, "kinetic_energy": "O 93%", "motion": "stretches Ge–O"}, {"frequency_cm-1": 663, "symmetry": "Ag", "relative_intensity": null, "raman_active": true, "kinetic_energy": "O 93%", "motion": "stretches Ge–O"}, {"frequency_cm-1": 735, "symmetry": "Bg", "relative_intensity": null, "raman_active": true, "kinetic_energy": "O 86%", "motion": "stretches Ge–O"}, {"frequency_cm-1": 745, "symmetry": "Au (∥ b)", "relative_intensity": 60, "raman_active": false, "kinetic_energy": "O 89%", "motion": "stretches Ge–O"}, {"frequency_cm-1": 781, "symmetry": "Bu (⊥ b)", "relative_intensity": 100, "raman_active": false, "kinetic_energy": "O 82%, Ge 18%", "motion": "stretches Ge–O"}, {"frequency_cm-1": 783, "symmetry": "Bg", "relative_intensity": null, "raman_active": true, "kinetic_energy": "O 87%", "motion": "stretches Ge–O"}, {"frequency_cm-1": 803, "symmetry": "Au (∥ b)", "relative_intensity": 2, "raman_active": false, "kinetic_energy": "O 94%", "motion": "stretches Ge–O"}, {"frequency_cm-1": 814, "symmetry": "Ag", "relative_intensity": null, "raman_active": true, "kinetic_energy": "O 80%, Ge 20%", "motion": "stretches Ge–O"}, {"frequency_cm-1": 835, "symmetry": "Bg", "relative_intensity": null, "raman_active": true, "kinetic_energy": "O 91%", "motion": "stretches Ge–O"}, {"frequency_cm-1": 846, "symmetry": "Ag", "relative_intensity": null, "raman_active": true, "kinetic_energy": "O 90%", "motion": "stretches Ge–O"}, {"frequency_cm-1": 847, "symmetry": "Bu (⊥ b)", "relative_intensity": 22, "raman_active": false, "kinetic_energy": "O 87%", "motion": "stretches Ge–O"}, {"frequency_cm-1": 856, "symmetry": "Au (∥ b)", "relative_intensity": 30, "raman_active": false, "kinetic_energy": "O 85%, Ge 15%", "motion": "stretches Ge–O"}]}, "ground_state": {"method": "r²SCAN", "program": "dft", "energy_above_hull_meV_per_atom": 49, "magnetic_order": "none"}, "notes_on_the_results": {"notes": ["The second strongest line, at 662 cm⁻¹, is 80% as strong as the strongest, so a small error could make them change places.", "The Born charges, as means over directions and each element's atoms, are 2.54 for Sr, 3.18 for Ge and −1.91 for O. A line's dipole needn't follow from the mean Born charges, since their principal values run from −3.06 to −1.31 for O.", "The remaining notes are on the crystal's structure and ground state.", "The crystal lies 49 meV per atom above another structure of this formula, a measured one (COD 1530475) in space group P-1."]}, "run_times": {"this_property": ["r²SCAN DFPT Γ-point phonons, permittivity and Born charges with their ground state (20 atoms, 30 k-points, further k-points of its own for the field's response): 69 s on 16 vCPUs (Intel Xeon)."]}}